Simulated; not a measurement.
{"material": "amorphous Al₀.₇Mg₀.₃O₁.₃₅ on GaAs", "family": "amorphous insulators on silicon, germanium and other cubic channels", "design": {"channel": "GaAs", "host": "Al", "guest": "Mg", "share": 0.3, "nitrogen": 0}, "what": "one periodic stack of amorphous Al₀.₇Mg₀.₃O₁.₃₅ and GaAs(001), with two interfaces", "formula": "Al46Ga48Mg20As40O101", "method": "A stack is periodic, with two abrupt interfaces on GaAs(001), and has no native oxide, interlayer, hydrogen or fixed charge. Both of the channel's faces end in Ga. The insulator has just enough extra anions to take the electrons of the faces' cut bonds. The insulator was melted and quenched between the faces by the learned potential PET-MAD, with every mass set to 25 u, under restraints that keep the channel whole, its back bonds free of anions, the anions apart and the film unpolarised. Then r²SCAN relaxed it for up to about eight steps at one k-point, with the channel's inner planes held, and lined up the two sides by the potentials at their atoms. The insulator's edges are medians over 6 cells of the glass alone, which PET-MAD quenched and r²SCAN relaxed. They are from PBE0 with 1/ε∞ of exact exchange, in one snapshot of PET-MAD's zero-point and 300 K vibrations. The channel's edges are HSE06's at r²SCAN's lattice, with the valence edge raised as spin–orbit coupling raises r²SCAN's. The code is our DFT code, but for the channel's lattice and spin–orbit shift and the glass's ε∞, which are VASP's.", "check_against_measurements": {"summary": "This method failed its check, against internal photoemission from one group on 12 channels and photoemission from seven groups on silicon. Between channels, a change in the insulator's conduction edge over the channel's valence edge was 0.68 eV off (root mean square), where 0.5 was allowed and predicting no change gives 0.70. A change of insulator was 0.69 eV off for electrons, against 0.64, and 0.87 for holes, against 0.92. Without silica, both were about twice as far off as predicting no change. Against internal photoemission, the conduction edges of insulators other than silica lay 0.5 eV too low on silicon, on average, and 0.5 eV too high on germanium. Barriers for holes were 0.7 eV too high on average, and Al₂O₃'s and HfO₂'s on silicon 0.9 to 2.3 eV too high. Nine of the alloy channels weren't compared, SiGe among them. The channel's gap, which the barrier for electrons subtracts, is unchecked, as are the density, the permittivity and the bonds.", "properties": {}}, "caveats": ["The potential feels no long-range field, and it sets where the ions near the interface end up, and so the interface's dipole. Melting eight pairs again in r²SCAN moved their mean barriers by up to 0.7 eV, and the standard errors leave that out.", "A stack has a gap if r²SCAN gives it over 0.3 eV at its one k-point. The others are averaged in, and the mean is unsound if they are the majority.", "By our own rule, a cell is partly crystallised if its cations' strongest Bragg peak is over half a perfect crystal's. Glassy ones have 0.15 to 0.4 of it, and some lie between.", "The hybrid's gaps of these glasses can miss those of real films by about 2 eV either way. Silica's is 9.9 eV against a measured 8.9 (Afanas'ev and Stesmans, 2000)."], "against_photoemission": "This very pair wasn't compared. In the check's Al₂O₃ on GaAs, the insulator's conduction edge over the channel's valence edge is 0.12 eV below one group's measured value, and the barrier for holes is 1.19 eV above what follows from that group's gap of the insulator. This design may miss by another amount.", "this_stack": {"electron_barrier_ev": 2.23, "hole_barrier_ev": 3.495, "r2scan_gap_at_one_k_point_ev": 1.707}, "mean_of_all_stacks": {"electron_barrier_ev": 2.121, "hole_barrier_ev": 3.603, "percent_with_a_gap": 100.0}, "partly_crystallised": false, "strongest_bragg_peak_of_the_cations": 0.162, "mean_atom_of_the_channel_faces": {"bonds_to_insulator_anions": 1.938, "bonds_to_insulator_cations": 0.375, "bonds_along_the_face": 0.0, "share_with_under_four_bonds": 0.125}, "largest_force_left_ev_angstrom": 0.051, "quench_ps": 13.8, "structure_from_learned_potential": {"lattice_angstrom": [[11.336, 0.0, 0.0], [0.0, 11.336, 0.0], [0.0, 0.0, 31.443]], "sites_fractional": [["Ga", 0.983, 0.9709, 0.4545], ["Ga", 0.2947, 0.2525, 0.4545], ["Ga", 0.9863, 0.4744, 0.4549], ["Ga", 0.2784, 0.7638, 0.4511], ["Ga", 0.4918, 0.9857, 0.4387], ["Ga", 0.7741, 0.2689, 0.463], ["Ga", 0.487, 0.4849, 0.4488], ["Ga", 0.7802, 0.7461, 0.4484], ["As", 0.1328, 0.3629, 0.4128], ["As", 0.3829, 0.1297, 0.399], ["As", 0.1278, 0.8718, 0.4085], ["As", 0.3776, 0.6235, 0.4045], ["As", 0.6336, 0.3693, 0.4106], ["As", 0.8724, 0.1225, 0.4122], ["As", 0.6367, 0.8633, 0.4054], ["As", 0.8857, 0.6112, 0.4044], ["Ga", 0.0017, 0.2468, 0.3643], ["Ga", 0.2468, 0.0004, 0.3607], ["Ga", 0.0034, 0.7503, 0.3611], ["Ga", 0.2451, 0.4963, 0.3627], ["Ga", 0.5094, 0.2561, 0.3593], ["Ga", 0.7523, 0.0037, 0.3618], ["Ga", 0.5016, 0.7473, 0.3597], ["Ga", 0.7485, 0.4971, 0.3613], ["As", 0.125, 0.125, 0.3155], ["As", 0.375, 0.375, 0.3155], ["As", 0.125, 0.625, 0.3155], ["As", 0.375, 0.875, 0.3155], ["As", 0.625, 0.125, 0.3155], ["As", 0.875, 0.375, 0.3155], ["As", 0.625, 0.625, 0.3155], ["As", 0.875, 0.875, 0.3155], ["Ga", 0.0, 0.0, 0.2704], ["Ga", 0.25, 0.25, 0.2704], ["Ga", 0.0, 0.5, 0.2704], ["Ga", 0.25, 0.75, 0.2704], ["Ga", 0.5, 0.0, 0.2704], ["Ga", 0.75, 0.25, 0.2704], ["Ga", 0.5, 0.5, 0.2704], ["Ga", 0.75, 0.75, 0.2704], ["As", 0.125, 0.375, 0.2253], ["As", 0.375, 0.125, 0.2253], ["As", 0.125, 0.875, 0.2253], ["As", 0.375, 0.625, 0.2253], ["As", 0.625, 0.375, 0.2253], ["As", 0.875, 0.125, 0.2253], ["As", 0.625, 0.875, 0.2253], ["As", 0.875, 0.625, 0.2253], ["Ga", 0.0, 0.25, 0.1803], ["Ga", 0.25, 0.0, 0.1803], ["Ga", 0.0, 0.75, 0.1803], ["Ga", 0.25, 0.5, 0.1803], ["Ga", 0.5, 0.25, 0.1803], ["Ga", 0.75, 0.0, 0.1803], ["Ga", 0.5, 0.75, 0.1803], ["Ga", 0.75, 0.5, 0.1803], ["As", 0.125, 0.125, 0.1352], ["As", 0.375, 0.375, 0.1352], ["As", 0.125, 0.625, 0.1352], ["As", 0.375, 0.875, 0.1352], ["As", 0.625, 0.125, 0.1352], ["As", 0.875, 0.375, 0.1352], ["As", 0.625, 0.625, 0.1352], ["As", 0.875, 0.875, 0.1352], ["Ga", 0.9895, 0.0117, 0.0893], ["Ga", 0.2401, 0.2574, 0.0879], ["Ga", 0.0057, 0.4987, 0.0895], ["Ga", 0.2417, 0.7527, 0.0905], ["Ga", 0.4917, 0.01, 0.0908], ["Ga", 0.7474, 0.2531, 0.0887], ["Ga", 0.5017, 0.4997, 0.0919], ["Ga", 0.7483, 0.7511, 0.093], ["As", 0.1331, 0.3923, 0.0364], ["As", 0.3613, 0.1272, 0.0432], ["As", 0.1125, 0.8823, 0.0473], ["As", 0.3716, 0.6202, 0.0499], ["As", 0.6247, 0.3851, 0.0439], ["As", 0.8566, 0.125, 0.038], ["As", 0.6251, 0.8825, 0.0507], ["As", 0.8764, 0.6327, 0.0492], ["Ga", 0.9635, 0.2903, 0.0064], ["Ga", 0.2562, 0.9732, 0.0015], ["Ga", 0.9661, 0.7834, 0.0043], ["Ga", 0.3117, 0.516, 0.9864], ["Ga", 0.4802, 0.2641, 0.0041], ["Ga", 0.7298, 0.9685, 0.9925], ["Ga", 0.485, 0.7673, 0.0138], ["Ga", 0.7688, 0.5071, 0.002], ["Mg", 0.8456, 0.9454, 0.912], ["O", 0.9753, 0.0186, 0.6685], ["Mg", 0.8617, 0.0829, 0.5366], ["O", 0.5273, 0.4397, 0.6475], ["Al", 0.1994, 0.2842, 0.6674], ["Al", 0.7918, 0.6768, 0.7681], ["O", 0.2817, 0.6175, 0.9433], ["O", 0.242, 0.6698, 0.7389], ["Al", 0.669, 0.1558, 0.9212], ["O", 0.4405, 0.5151, 0.5805], ["O", 0.7028, 0.5025, 0.5604], ["Al", 0.2055, 0.2887, 0.9018], ["O", 0.1902, 0.1235, 0.6848], ["O", 0.8225, 0.1208, 0.9205], ["Mg", 0.0709, 0.8327, 0.9132], ["O", 0.2405, 0.45, 0.5399], ["O", 0.1978, 0.4301, 0.7805], ["Mg", 0.5036, 0.3387, 0.7062], ["Al", 0.1535, 0.4262, 0.8352], ["Mg", 0.8672, 0.8995, 0.7336], ["O", 0.4034, 0.0547, 0.6465], ["O", 0.3701, 0.895, 0.4658], ["O", 0.8826, 0.7229, 0.7261], ["O", 0.5162, 0.3336, 0.5492], ["Al", 0.1514, 0.0954, 0.5258], ["O", 0.3447, 0.9978, 0.7502], ["O", 0.1144, 0.3815, 0.7028], ["Mg", 0.8853, 0.4673, 0.542], ["Al", 0.1609, 0.5799, 0.5267], ["Al", 0.5928, 0.907, 0.8918], ["Mg", 0.535, 0.3758, 0.9303], ["O", 0.9007, 0.7821, 0.8921], ["Al", 0.4611, 0.4952, 0.8592], ["O", 0.3849, 0.1421, 0.8198], ["O", 0.1893, 0.2712, 0.8459], ["Al", 0.2236, 0.1401, 0.8176], ["O", 0.5759, 0.9657, 0.7848], ["Mg", 0.2716, 0.4802, 0.7242], ["O", 0.9039, 0.063, 0.5957], ["O", 0.0141, 0.7025, 0.9564], ["O", 0.3386, 0.5889, 0.6687], ["O", 0.6968, 0.3402, 0.9068], ["O", 0.1365, 0.1751, 0.7732], ["O", 0.0165, 0.9989, 0.9007], ["Al", 0.8258, 0.8176, 0.5287], ["O", 0.6806, 0.3059, 0.6036], ["Al", 0.3654, 0.9961, 0.5105], ["O", 0.2466, 0.6958, 0.5019], ["O", 0.3354, 0.3105, 0.6992], ["O", 0.3439, 0.8043, 0.6108], ["O", 0.7205, 0.952, 0.8589], ["O", 0.2075, 0.9519, 0.946], ["Mg", 0.7817, 0.7741, 0.8476], ["O", 0.5863, 0.0968, 0.5763], ["Al", 0.6759, 0.8165, 0.6627], ["O", 0.6753, 0.8977, 0.7122], ["O", 0.4363, 0.8949, 0.8834], ["Al", 0.1038, 0.0044, 0.7029], ["O", 0.3343, 0.5737, 0.8479], ["O", 0.3666, 0.8613, 0.9946], ["O", 0.7347, 0.5296, 0.7488], ["Mg", 0.3529, 0.7929, 0.9365], ["Al", 0.4569, 0.0706, 0.777], ["Al", 0.5787, 0.8339, 0.7509], ["Mg", 0.9627, 0.4093, 0.6453], ["O", 0.0922, 0.8835, 0.6149], ["O", 0.7985, 0.0701, 0.7655], ["O", 0.5624, 0.4757, 0.8184], ["O", 0.1479, 0.6678, 0.5719], ["Al", 0.8403, 0.3925, 0.9154], ["Al", 0.5952, 0.9908, 0.5348], ["O", 0.4531, 0.3423, 0.8738], ["O", 0.6497, 0.7589, 0.8888], ["O", 0.8911, 0.8453, 0.4767], ["Al", 0.5477, 0.0488, 0.6292], ["O", 0.4452, 0.7863, 0.7261], ["O", 0.8695, 0.3875, 0.4831], ["O", 0.8976, 0.5333, 0.8962], ["O", 0.2251, 0.7721, 0.8878], ["Al", 0.6271, 0.6175, 0.5339], ["Al", 0.719, 0.2565, 0.6545], ["O", 0.5155, 0.7283, 0.9589], ["O", 0.4857, 0.5211, 0.7323], ["O", 0.8322, 0.8163, 0.6511], ["O", 0.0218, 0.5529, 0.5041], ["Al", 0.7293, 0.9782, 0.8042], ["O", 0.7935, 0.843, 0.7888], ["Mg", 0.3582, 0.1233, 0.7017], ["Al", 0.4298, 0.1875, 0.8723], ["Al", 0.8851, 0.6639, 0.9276], ["Mg", 0.2529, 0.7987, 0.5561], ["Mg", 0.1962, 0.7054, 0.6788], ["O", 0.2042, 0.8789, 0.6978], ["O", 0.0935, 0.1955, 0.9226], ["Mg", 0.662, 0.0811, 0.7223], ["O", 0.2558, 0.3809, 0.6233], ["O", 0.0412, 0.6763, 0.652], ["O", 0.9511, 0.1409, 0.8318], ["Al", 0.045, 0.7392, 0.6002], ["O", 0.7419, 0.9469, 0.5333], ["O", 0.7397, 0.2025, 0.5171], ["O", 0.2944, 0.8163, 0.8022], ["Al", 0.6312, 0.2344, 0.5561], ["O", 0.5838, 0.895, 0.6278], ["Al", 0.9658, 0.1541, 0.6365], ["Mg", 0.2662, 0.9451, 0.6347], ["O", 0.8697, 0.3936, 0.9725], ["O", 0.8704, 0.2583, 0.6583], ["Al", 0.2268, 0.6026, 0.89], ["Mg", 0.6322, 0.3252, 0.8472], ["O", 0.856, 0.8792, 0.9746], ["O", 0.9971, 0.4217, 0.8214], ["O", 0.6797, 0.3368, 0.7013], ["Al", 0.0979, 0.3225, 0.7546], ["O", 0.0122, 0.0473, 0.5051], ["Al", 0.8992, 0.6755, 0.6735], ["Al", 0.3009, 0.8412, 0.745], ["O", 0.2754, 0.1257, 0.491], ["Al", 0.4881, 0.8136, 0.5917], ["O", 0.6521, 0.1185, 0.6621], ["Al", 0.9569, 0.1488, 0.8924], ["Al", 0.4626, 0.6478, 0.6978], ["Al", 0.9052, 0.2944, 0.8259], ["Mg", 0.237, 0.6497, 0.8004], ["O", 0.6253, 0.7034, 0.7764], ["O", 0.4002, 0.3854, 0.9731], ["O", 0.1281, 0.2256, 0.5501], ["O", 0.8443, 0.5355, 0.6627], ["O", 0.1884, 0.4411, 0.8945], ["O", 0.8517, 0.6359, 0.8174], ["Al", 0.4032, 0.4399, 0.5308], ["O", 0.5131, 0.1658, 0.7381], ["O", 0.3099, 0.1705, 0.9085], ["O", 0.7482, 0.6111, 0.9537], ["Al", 0.9646, 0.1159, 0.7753], ["O", 0.0154, 0.9877, 0.749], ["O", 0.7613, 0.3175, 0.8099], ["O", 0.9449, 0.2745, 0.7615], ["Al", 0.5927, 0.5499, 0.7722], ["O", 0.5868, 0.7143, 0.5728], ["O", 0.0067, 0.4369, 0.585], ["O", 0.6494, 0.9878, 0.9393], ["O", 0.7394, 0.6996, 0.505], ["O", 0.9158, 0.7998, 0.574], ["Al", 0.3008, 0.8767, 0.8532], ["O", 0.5702, 0.2181, 0.9592], ["O", 0.4662, 0.91, 0.5473], ["O", 0.6069, 0.6788, 0.6765], ["Al", 0.5836, 0.4336, 0.5912], ["Al", 0.1417, 0.3526, 0.5802], ["O", 0.0807, 0.2559, 0.6303], ["O", 0.5359, 0.5358, 0.906], ["Al", 0.6117, 0.6545, 0.9265], ["Mg", 0.7885, 0.3595, 0.7504], ["O", 0.5126, 0.549, 0.5024], ["O", 0.5788, 0.1466, 0.8744], ["O", 0.2374, 0.9696, 0.5433], ["Al", 0.3765, 0.4794, 0.6295], ["O", 0.5161, 0.0564, 0.4921], ["Mg", 0.6831, 0.5139, 0.6827], ["O", 0.9227, 0.3016, 0.8833], ["O", 0.3838, 0.3762, 0.4761], ["Al", 0.9373, 0.9252, 0.621], ["Al", 0.1718, 0.0589, 0.9085], ["O", 0.2153, 0.0139, 0.8538], ["Al", 0.9578, 0.5587, 0.844], ["O", 0.1119, 0.5974, 0.8451]]}, "structure_after_r2scan": {"lattice_angstrom": [[11.336, 0.0, 0.0], [0.0, 11.336, 0.0], [0.0, 0.0, 31.443]], "sites_fractional": [["Ga", 0.9834, 0.9679, 0.4531], ["Ga", 0.2958, 0.2501, 0.4536], ["Ga", 0.9874, 0.4746, 0.4543], ["Ga", 0.2793, 0.7632, 0.451], ["Ga", 0.4927, 0.9849, 0.438], ["Ga", 0.7763, 0.2673, 0.4621], ["Ga", 0.4879, 0.483, 0.4474], ["Ga", 0.7804, 0.7442, 0.4471], ["As", 0.1333, 0.3616, 0.4126], ["As", 0.3836, 0.1283, 0.398], ["As", 0.129, 0.8702, 0.4079], ["As", 0.3773, 0.6225, 0.4041], ["As", 0.6352, 0.3681, 0.4099], ["As", 0.8734, 0.121, 0.4116], ["As", 0.6371, 0.8623, 0.405], ["As", 0.8867, 0.6101, 0.4035], ["Ga", 0.0016, 0.2466, 0.3642], ["Ga", 0.2465, 0.9993, 0.3606], ["Ga", 0.0034, 0.7501, 0.3609], ["Ga", 0.2445, 0.4953, 0.3627], ["Ga", 0.5099, 0.2564, 0.3591], ["Ga", 0.7521, 0.0033, 0.3617], ["Ga", 0.5011, 0.747, 0.3597], ["Ga", 0.7483, 0.4968, 0.361], ["As", 0.125, 0.125, 0.3155], ["As", 0.375, 0.375, 0.3155], ["As", 0.125, 0.625, 0.3155], ["As", 0.375, 0.875, 0.3155], ["As", 0.625, 0.125, 0.3155], ["As", 0.875, 0.375, 0.3155], ["As", 0.625, 0.625, 0.3155], ["As", 0.875, 0.875, 0.3155], ["Ga", 0.0, 0.0, 0.2704], ["Ga", 0.25, 0.25, 0.2704], ["Ga", 0.0, 0.5, 0.2704], ["Ga", 0.25, 0.75, 0.2704], ["Ga", 0.5, 0.0, 0.2704], ["Ga", 0.75, 0.25, 0.2704], ["Ga", 0.5, 0.5, 0.2704], ["Ga", 0.75, 0.75, 0.2704], ["As", 0.125, 0.375, 0.2253], ["As", 0.375, 0.125, 0.2253], ["As", 0.125, 0.875, 0.2253], ["As", 0.375, 0.625, 0.2253], ["As", 0.625, 0.375, 0.2253], ["As", 0.875, 0.125, 0.2253], ["As", 0.625, 0.875, 0.2253], ["As", 0.875, 0.625, 0.2253], ["Ga", 0.0, 0.25, 0.1803], ["Ga", 0.25, 0.0, 0.1803], ["Ga", 0.0, 0.75, 0.1803], ["Ga", 0.25, 0.5, 0.1803], ["Ga", 0.5, 0.25, 0.1803], ["Ga", 0.75, 0.0, 0.1803], ["Ga", 0.5, 0.75, 0.1803], ["Ga", 0.75, 0.5, 0.1803], ["As", 0.125, 0.125, 0.1352], ["As", 0.375, 0.375, 0.1352], ["As", 0.125, 0.625, 0.1352], ["As", 0.375, 0.875, 0.1352], ["As", 0.625, 0.125, 0.1352], ["As", 0.875, 0.375, 0.1352], ["As", 0.625, 0.625, 0.1352], ["As", 0.875, 0.875, 0.1352], ["Ga", 0.9899, 0.011, 0.0888], ["Ga", 0.2413, 0.2564, 0.0873], ["Ga", 0.0054, 0.4996, 0.0889], ["Ga", 0.2422, 0.7524, 0.09], ["Ga", 0.4919, 0.0093, 0.0903], ["Ga", 0.7473, 0.2529, 0.0881], ["Ga", 0.5005, 0.5006, 0.0912], ["Ga", 0.7483, 0.7509, 0.0925], ["As", 0.1333, 0.3921, 0.0356], ["As", 0.361, 0.1249, 0.0423], ["As", 0.1128, 0.8809, 0.0464], ["As", 0.3692, 0.6194, 0.0486], ["As", 0.6237, 0.3845, 0.0431], ["As", 0.8561, 0.1232, 0.0373], ["As", 0.6248, 0.8812, 0.0497], ["As", 0.8754, 0.6314, 0.0482], ["Ga", 0.9635, 0.2886, 0.0056], ["Ga", 0.256, 0.9708, 0.9994], ["Ga", 0.9661, 0.7821, 0.0033], ["Ga", 0.3073, 0.5122, 0.9851], ["Ga", 0.4797, 0.2627, 0.0031], ["Ga", 0.7295, 0.9668, 0.991], ["Ga", 0.4839, 0.766, 0.0126], ["Ga", 0.7682, 0.5042, 0.0008], ["Mg", 0.8463, 0.9424, 0.9111], ["O", 0.9832, 0.0155, 0.6662], ["Mg", 0.8639, 0.0787, 0.5352], ["O", 0.5304, 0.4338, 0.6457], ["Al", 0.2039, 0.2797, 0.6651], ["Al", 0.7934, 0.6732, 0.7675], ["O", 0.2815, 0.6137, 0.9414], ["O", 0.2449, 0.6676, 0.7368], ["Al", 0.6698, 0.155, 0.9203], ["O", 0.444, 0.5105, 0.5789], ["O", 0.7045, 0.5006, 0.5589], ["Al", 0.2061, 0.2855, 0.8995], ["O", 0.1962, 0.1192, 0.6824], ["O", 0.8227, 0.1179, 0.92], ["Mg", 0.072, 0.8299, 0.9121], ["O", 0.2438, 0.4474, 0.5378], ["O", 0.1963, 0.427, 0.778], ["Mg", 0.5074, 0.3352, 0.7046], ["Al", 0.1543, 0.4232, 0.8331], ["Mg", 0.87, 0.8949, 0.7336], ["O", 0.4099, 0.0539, 0.6454], ["O", 0.3714, 0.8944, 0.4644], ["O", 0.8838, 0.7186, 0.7253], ["O", 0.5195, 0.3295, 0.5473], ["Al", 0.1531, 0.0935, 0.524], ["O", 0.3493, 0.9949, 0.7485], ["O", 0.1156, 0.3759, 0.7], ["Mg", 0.8866, 0.4654, 0.5413], ["Al", 0.1636, 0.5775, 0.526], ["Al", 0.5937, 0.9047, 0.8908], ["Mg", 0.5347, 0.3745, 0.9294], ["O", 0.9011, 0.7786, 0.8914], ["Al", 0.4619, 0.4919, 0.8576], ["O", 0.3877, 0.1405, 0.8181], ["O", 0.1914, 0.2685, 0.8436], ["Al", 0.2267, 0.1372, 0.8156], ["O", 0.5791, 0.963, 0.7831], ["Mg", 0.2716, 0.4786, 0.722], ["O", 0.9093, 0.0576, 0.5937], ["O", 0.0151, 0.7003, 0.9558], ["O", 0.3432, 0.5851, 0.667], ["O", 0.6974, 0.3376, 0.9061], ["O", 0.1405, 0.1709, 0.7708], ["O", 0.0161, 0.9957, 0.8987], ["Al", 0.827, 0.8128, 0.5274], ["O", 0.6846, 0.3027, 0.6019], ["Al", 0.3673, 0.9938, 0.51], ["O", 0.2452, 0.697, 0.5017], ["O", 0.3385, 0.3083, 0.6972], ["O", 0.3453, 0.8035, 0.6105], ["O", 0.7219, 0.949, 0.8579], ["O", 0.2052, 0.9485, 0.9442], ["Mg", 0.7823, 0.7707, 0.847], ["O", 0.5917, 0.0935, 0.5752], ["Al", 0.68, 0.8132, 0.6612], ["O", 0.6786, 0.8937, 0.7106], ["O", 0.4377, 0.8919, 0.8816], ["Al", 0.1082, 0.0027, 0.702], ["O", 0.3347, 0.5699, 0.8459], ["O", 0.3687, 0.8619, 0.9921], ["O", 0.7375, 0.5256, 0.748], ["Mg", 0.354, 0.7878, 0.935], ["Al", 0.4604, 0.0681, 0.7757], ["Al", 0.5813, 0.831, 0.7493], ["Mg", 0.968, 0.4064, 0.6448], ["O", 0.0953, 0.8745, 0.6129], ["O", 0.8015, 0.0655, 0.7642], ["O", 0.5632, 0.4718, 0.8168], ["O", 0.1507, 0.661, 0.572], ["Al", 0.8408, 0.3899, 0.9145], ["Al", 0.5976, 0.9877, 0.5337], ["O", 0.4538, 0.3396, 0.8726], ["O", 0.6501, 0.7569, 0.8881], ["O", 0.8918, 0.8424, 0.4749], ["Al", 0.5539, 0.0458, 0.628], ["O", 0.4483, 0.7832, 0.7244], ["O", 0.8702, 0.3874, 0.4814], ["O", 0.8998, 0.5299, 0.8957], ["O", 0.2267, 0.7689, 0.8858], ["Al", 0.6275, 0.6148, 0.5325], ["Al", 0.7247, 0.2533, 0.6529], ["O", 0.5152, 0.7226, 0.9583], ["O", 0.4916, 0.5181, 0.7302], ["O", 0.8368, 0.8122, 0.6499], ["O", 0.0238, 0.5524, 0.5031], ["Al", 0.7317, 0.9748, 0.8033], ["O", 0.7959, 0.8394, 0.7882], ["Mg", 0.3632, 0.1217, 0.7006], ["Al", 0.4315, 0.1849, 0.871], ["Al", 0.8868, 0.6604, 0.927], ["Mg", 0.2475, 0.7994, 0.5573], ["Mg", 0.201, 0.7051, 0.6762], ["O", 0.208, 0.8772, 0.6965], ["O", 0.0942, 0.1924, 0.9201], ["Mg", 0.6655, 0.078, 0.7211], ["O", 0.2595, 0.3773, 0.6211], ["O", 0.0435, 0.6701, 0.6515], ["O", 0.9528, 0.1385, 0.8303], ["Al", 0.0444, 0.7305, 0.5993], ["O", 0.7439, 0.9429, 0.5313], ["O", 0.7428, 0.1992, 0.5155], ["O", 0.296, 0.8138, 0.8005], ["Al", 0.6345, 0.2311, 0.5547], ["O", 0.5878, 0.8918, 0.6262], ["Al", 0.9712, 0.1497, 0.6344], ["Mg", 0.2711, 0.9466, 0.6347], ["O", 0.8691, 0.3905, 0.9718], ["O", 0.876, 0.2543, 0.6558], ["Al", 0.2276, 0.5989, 0.888], ["Mg", 0.6339, 0.3221, 0.8462], ["O", 0.857, 0.8787, 0.9739], ["O", 0.9973, 0.4185, 0.8205], ["O", 0.6844, 0.333, 0.6995], ["Al", 0.1003, 0.3176, 0.7521], ["O", 0.0138, 0.0456, 0.5031], ["Al", 0.9016, 0.6708, 0.673], ["Al", 0.3045, 0.8384, 0.7435], ["O", 0.2773, 0.122, 0.4892], ["Al", 0.4888, 0.8115, 0.5908], ["O", 0.659, 0.1148, 0.6607], ["Al", 0.9565, 0.1458, 0.8912], ["Al", 0.4667, 0.6447, 0.6961], ["Al", 0.9059, 0.2913, 0.8249], ["Mg", 0.2371, 0.6484, 0.7985], ["O", 0.6275, 0.7003, 0.7746], ["O", 0.4, 0.3838, 0.9723], ["O", 0.13, 0.226, 0.5467], ["O", 0.8472, 0.5308, 0.662], ["O", 0.1884, 0.4378, 0.8925], ["O", 0.8511, 0.6313, 0.8169], ["Al", 0.4057, 0.4362, 0.5295], ["O", 0.5167, 0.1634, 0.7367], ["O", 0.3106, 0.1672, 0.9065], ["O", 0.7489, 0.6085, 0.9526], ["Al", 0.9665, 0.1129, 0.774], ["O", 0.0173, 0.9852, 0.7473], ["O", 0.7621, 0.3124, 0.8083], ["O", 0.9477, 0.2706, 0.7594], ["Al", 0.5954, 0.5467, 0.771], ["O", 0.5856, 0.713, 0.5704], ["O", 0.009, 0.4338, 0.5838], ["O", 0.6491, 0.9846, 0.9382], ["O", 0.7399, 0.6961, 0.5031], ["O", 0.9178, 0.7926, 0.5721], ["Al", 0.3025, 0.874, 0.8516], ["O", 0.5702, 0.2162, 0.9583], ["O", 0.4672, 0.9097, 0.5468], ["O", 0.6107, 0.6755, 0.6744], ["Al", 0.5867, 0.4298, 0.5898], ["Al", 0.1435, 0.3489, 0.5788], ["O", 0.0866, 0.2502, 0.6274], ["O", 0.5373, 0.5335, 0.9041], ["Al", 0.6121, 0.6516, 0.9254], ["Mg", 0.7914, 0.3561, 0.7492], ["O", 0.5137, 0.5462, 0.5007], ["O", 0.5805, 0.1449, 0.8733], ["O", 0.2382, 0.9688, 0.5422], ["Al", 0.3803, 0.475, 0.6281], ["O", 0.5185, 0.0543, 0.4911], ["Mg", 0.6861, 0.5107, 0.6821], ["O", 0.9211, 0.2982, 0.8822], ["O", 0.3864, 0.3733, 0.4742], ["Al", 0.9424, 0.9207, 0.6198], ["Al", 0.1718, 0.0559, 0.9064], ["O", 0.2168, 0.0112, 0.8517], ["Al", 0.9587, 0.5553, 0.8433], ["O", 0.1123, 0.5948, 0.8434]]}, "definitions": "The barrier for holes is the channel's valence edge less the insulator's, and that for electrons is the insulator's conduction edge less the channel's. By our own rule, the glass's valence edge passes over one filled level for every 20 anions, which in oxides usually puts it 0.2 to 0.7 eV under the highest, and with nitrogen can put it further. Its conduction edge passes over up to as many empty levels that are spread over fewer than ten atoms.", "run_times": ["r²SCAN and HSE06 on the channel's crystal in our DFT code (8 atoms): 46 s on 16 vCPUs (Intel Xeon).", "melt, quench and vibrations of the glass with PET-MAD, 6 runs (127 atoms): 1,155 to 2,069 s each on 4 vCPUs (AMD EPYC, Intel Xeon).", "r²SCAN relaxation of the glass in our DFT code, 6 runs (127 atoms): 81 to 301 s each on 16 vCPUs (AMD EPYC, Intel Xeon).", "levels of the glass in our DFT code, once with HSE06 and twice with dielectric-dependent PBE0, 6 runs (127 atoms): 262 to 543 s each on 16 vCPUs (Intel Xeon).", "melt and quench of the insulator on the channel with PET-MAD, 10 runs (255 atoms): 782 to 1,379 s each on 16 vCPUs (AMD EPYC, Intel Xeon).", "r²SCAN relaxation of the stack in our DFT code, 10 runs (255 atoms): 209 to 495 s each on 16 vCPUs (Intel Xeon)."]}